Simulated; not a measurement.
{"formula": "MgTe6O13", "space_group": "R-3", "property": "lattice thermal conductivity", "of": {"temperature_K": 300}, "method": {"name": "the phonons' Boltzmann equation with three-phonon, four-phonon and isotope scattering, and wave-like tunnelling between branches, on forces from r²SCAN", "program": "The DFT code, phono3py 4.13 and FourPhonon 1.3, with our own scripts for the force constants", "known_error": "In our test of r²SCAN near 300 K on 44 crystals that are bonded in three dimensions, it lay typically 13% above single crystals' measured values and 50% above polycrystals', and one in ten was off by a factor of 2."}, "notes": ["The conductivity is a mean over directions, for the perfect lattice as it is at 0 K, whether or not that survives to this temperature.", "The force constants were fitted to the forces in 48 randomly displaced supercells, with Born charges found by perturbation theory with r²SCAN.", "The strongest bonds set the cubic forces' share, which says little of a loosely held atom.", "The carriers' medians are weighted by the heat that each mode carries, and that of the free path needn't be the product of the other two. These medians follow whichever modes still carry the heat, so more scattering can raise them.", "Branches are counted from the lowest at each wavevector.", "The phonons' mesh has 225 wavevectors, and a listed mode's share of the heat is that of all its equivalent wavevectors together. The modes nearest Γ also stand for the longer waves that the mesh misses, so their shares, and those of the lowest frequencies, depend on the mesh.", "Tunnelling between branches is in the conductivity, and is left out of the shares of the heat and of the medians.", "An element's sites are numbered in the order in which the structure lists them.", "Wavevectors q are in the reciprocal axes of the conventional cell.", "The values leave out spin–orbit coupling.", "The remaining notes are on the crystal's structure and ground state.", "The gap in r²SCAN is typically 20 to 30% too narrow, by our tests."], "values": {"conductivity_W_per_m_K": 1.7, "conductivity_by_axis_W_per_m_K": {"a": 1.7, "b": 1.7, "c": 1.6}, "isotopically_pure_conductivity_W_per_m_K": 1.7, "conductivity_in_100_nm_grains_W_per_m_K": 1.3, "conductivity_by_axis_within_one_100_nm_grain_W_per_m_K": {"a": 1.4, "b": 1.4, "c": 1.2}, "frequency_below_which_heat_is_carried_in_100_nm_grains_cm-1": {"50%": 36, "90%": 185}, "percent_of_heat_by_the_lowest_three_branches_in_100_nm_grains": 72, "lattice_thermal_diffusivity_mm2_per_s": 0.74, "isochoric_heat_capacity_MJ_per_m3_K": 2.27, "heat_carriers": {"median_free_path_nm": 40, "median_speed_km_per_s": 2.3, "median_lifetime_ps": 14, "percent_of_heat_capacity_that_carries_half_the_heat": 0.29}, "frequency_below_which_heat_is_carried_cm-1": {"50%": 33, "90%": 117}, "percent_of_heat_by_frequency_cm-1": {"0 to 50": 78, "50 to 100": 11, "100 to 150": 3, "150 to 200": 2, "200 to 250": 1, "250 to 300": 1, "over 300": 4}, "percent_of_heat_by_branch": {"1": 21, "2": 32, "3": 27, "4": 1, "5": 1, "6": 1, "7 to 120": 17}, "modes_that_carry_the_most_heat": [{"branch": 3, "at": "q = (1/5, 0, 0)", "equivalent_wavevectors": 6, "frequency_cm-1": 31, "speed_km_per_s": 3.7, "lifetime_ps": 20, "percent_of_heat": 8.6}, {"branch": 2, "at": "q = (1/5, 0, 0)", "equivalent_wavevectors": 6, "frequency_cm-1": 20, "speed_km_per_s": 2.5, "lifetime_ps": 40, "percent_of_heat": 7.7}, {"branch": 3, "at": "q = (0, 0, 1/3)", "equivalent_wavevectors": 2, "frequency_cm-1": 25, "speed_km_per_s": 4.3, "lifetime_ps": 37, "percent_of_heat": 5.3}, {"branch": 3, "at": "q = (0, 1/5, 1/3)", "equivalent_wavevectors": 6, "frequency_cm-1": 35, "speed_km_per_s": 3.4, "lifetime_ps": 16, "percent_of_heat": 4.6}, {"branch": 2, "at": "q = (0, 1/5, 1/3)", "equivalent_wavevectors": 6, "frequency_cm-1": 26, "speed_km_per_s": 2.7, "lifetime_ps": 24, "percent_of_heat": 4.2}, {"branch": 2, "at": "q = (1/5, 0, 1/3)", "equivalent_wavevectors": 6, "frequency_cm-1": 26, "speed_km_per_s": 2.7, "lifetime_ps": 22, "percent_of_heat": 4.1}, {"branch": 1, "at": "q = (1/5, 0, 0)", "equivalent_wavevectors": 6, "frequency_cm-1": 15, "speed_km_per_s": 2.0, "lifetime_ps": 34, "percent_of_heat": 4.0}, {"branch": 3, "at": "q = (1/5, 0, 1/3)", "equivalent_wavevectors": 6, "frequency_cm-1": 35, "speed_km_per_s": 3.2, "lifetime_ps": 13, "percent_of_heat": 3.2}], "heat_capacity_weighted_anharmonic_linewidth_percent_of_frequency": 3.4, "cubic_forces_at_classical_thermal_displacements_percent_of_harmonic": 15, "four_phonon_percent_of_heat_carrying_phonons_scattering": 10, "tunnelling_percent_of_conductivity": 27}, "structure": {"cell": {"a": 10.205, "c": 19.148}, "sites": [["Mg", "6c", 0, 0, 0.2434], ["Te", "18f", 0.0624, 0.2321, 0.9088], ["Te", "18f", 0.0832, 0.238, 0.4042], ["O", "6c", 0, 0, 0.412], ["O", "18f", 0.0021, 0.2524, 0.5528], ["O", "18f", 0.0516, 0.1921, 0.8136], ["O", "18f", 0.055, 0.183, 0.0693], ["O", "18f", 0.091, 0.8873, 0.307]], "relaxed_in": "r²SCAN", "starting_structure": "a measured one from the Crystallography Open Database"}, "ground_state": {"method": "r²SCAN", "program": "dft", "energy_above_hull_meV_per_atom": 1, "magnetic_order": "none"}, "notes_on_the_results": {"notes": ["The conductivity would be 8% higher without four-phonon scattering, and unchanged in the relaxation-time approximation.", "Our own correction for the longest sound waves, which phono3py's mesh samples poorly, gives 15% of the conductivity.", "The grains' walls are taken to scatter every phonon. The conductivity in grains includes 0.46 W/(m K) of tunnelling, which was calculated again with the walls' scattering added to the modes' widths. The values by axis within one grain include tunnelling.", "Tunnelling isn't calculated again for the mean values without four-phonon scattering and with one isotope of each element, but is held at 0.46 W/(m K).", "By the fitted force constants, the lowest optical mode at Γ is 56 cm⁻¹, moving the atoms mostly perpendicular to c, with 86% of its kinetic energy on Te (44% on Te2 and 42% on Te1) and 14% on O; and the lowest mode of the waves that double the cell, at q = (1/2, 0, 1/2), is 42 cm⁻¹, with 83% of its kinetic energy on Te (48% on Te2 and 36% on Te1) and 16% on O. A mode can be low because its atoms are heavy, so these shares needn't show which atom is held most loosely.", "A separate calculation of its harmonic spectrum, by frozen waves, found no imaginary mode at its own wavevectors."]}, "run_times": {"this_property": ["Drawing of randomly displaced supercells: 4 s on 4 vCPUs (Intel Xeon).", "r²SCAN single point, 52 runs: from 12 s (120 atoms, 2 k-points) to 75 s (200 atoms, 4 k-points) on 16 vCPUs (AMD EPYC), summing to 23 min.", "r²SCAN DFPT permittivity and Born charges with their ground state (40 atoms, 3×3×3 k-mesh, further k-points of its own for the field's response): 26 s on 16 vCPUs (AMD EPYC).", "phono3py and FourPhonon, phonon Boltzmann transport with three-phonon scattering and randomly sampled four-phonon processes, after a fit of force constants to given forces (40 atoms, 225 three-phonon q-points): 12 min on 16 vCPUs (AMD EPYC).", "Together these used 9.7 vCPU-hours."]}}